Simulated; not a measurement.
{"formula": "Cs3Au2I7", "space_group": "I4/mmm", "property": "orbital make-up of the electronic states", "method": {"name": "r²SCAN+rVV10, with Löwdin's projections of the states", "program": "our DFT code", "known_error": "In our tests on 61 crystals, our DFT code and VASP agreed within 0.05 eV on a centre and 1 point on a share nine times in ten, but another choice of orbitals often changes a share by 10 to 60% of itself, and typically moves a centre by 0.1 eV, or by 0.3 for an early metal's d and 0.7 for a metal's p."}, "notes": ["Our DFT code projects the states on free atoms' orbitals, made orthogonal by Löwdin's method, and our own script averages over energy, so counts and shares are approximate.", "A shell's centre is the mean energy of the middle 80% of its filled states, over all its element's atoms, and its marks are the means around their 10% and 90% points. Its count includes its share of the bonds, so a formally empty shell has one too.", "Energies are from the Fermi level, and states are counted down to −12 eV, or −17 for Cs 5p and I 5p. A shell may have gaps between its marks, so its centre is a mean and needn't be a level. Weight in a distant band can pull a mark far out, and the centre too.", "Densities of states are of both spins, and are converged to about 5%, except beside narrow peaks and in dips. Those at the Fermi level are averaged over about 0.1 eV, so beside a steep edge they take in its tail.", "The empty d shell of Cs isn't projected on, though those of Ca, Sr and Ba are. So the other atoms' figures take in part of that weight, and can read up to about a fifth higher than they would beside one of those three.", "The rest of the states lies in shells that aren't named, such as most elements' outer s, or in no orbital, as between the atoms. Most metals' empty p shells aren't projected on, so their neighbours' counts and shares take in part of that weight.", "These states are calculated without spin–orbit coupling, which would split Au 5d, Cs 5p and I 5p."], "caution": "The crystal's structure or ground state is in some doubt; see the notes after the results.", "structure": {"cell": {"a": 5.765, "c": 29.715}, "sites": [["Cs", "2a", 0, 0, 0], ["Cs", "4e", 0, 0, 0.1792], ["Au", "4e", 0, 0, 0.4039], ["I", "2b", 0, 0, 0.5], ["I", "4e", 0, 0, 0.3073], ["I", "8g", 0, 0.5, 0.0917]], "relaxed_in": "r²SCAN+rVV10", "starting_structure": "a calculated one from the Alexandria database"}, "values": {"filled_shells": {"Cs 5p": {"electrons_per_atom": 6.0, "centre_eV": -8.17, "lower_mark_eV": -8.3, "upper_mark_eV": -8.0}, "Au 5d": {"electrons_per_atom": 9.5, "centre_eV": -4.04, "lower_mark_eV": -5.2, "upper_mark_eV": -1.9}, "I 5p": {"electrons_per_atom": 5.4, "centre_eV": -2.18, "lower_mark_eV": -4.8, "upper_mark_eV": -1.0}}, "states_at_the_fermi_level_per_eV_per_atom": 0.14, "mean_states_per_eV_per_atom_in_ranges_from_the_fermi_level": {"−1.5 to 0 eV": 0.69, "−0.3 to 0 eV": 0.15, "0 to 0.3 eV": 0.15, "0 to 1.5 eV": 0.14}, "shares_at_the_fermi_level_percent": {"I 5p": 69, "Au 5d": 25, "the rest": 6}, "states_at_the_fermi_level_per_eV_per_atom_of_its_element": {"Au 5d": 0.21, "I 5p": 0.17}}, "ground_state": {"method": "r²SCAN+rVV10", "program": "our DFT code", "energy_above_hull_meV_per_atom": 41, "magnetic_order": "none"}, "notes_on_the_results": {"notes": ["Within 1.5 eV of the Fermi level the density of states, per eV and atom and averaged over about 0.1 eV, is highest (2.00) at the lower end of that range. Within 1.5 eV of the Fermi level it is lowest (0.035) at +1.15 eV.", "The remaining notes are on the crystal's structure and ground state.", "In our runs, under 1% of the halogen-rich crystals that began from a measured structure were metals without moments. So the real crystal may distort, split its valences or take moments, and have a gap, though HSE06 seldom opened one in such a metal's own structure."]}, "run_times": {"this_property": ["Our DFT code, r²SCAN+rVV10 single point with density of states (12 atoms, 7×7×7 k-mesh, 12×12×12 k-mesh for the density of states): 92 s on 16 vCPUs (Intel Xeon)."]}}